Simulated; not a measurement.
{"formula": "Ba2SeS6", "space_group": "P-1", "property": "Bader charges", "method": {"name": "r²SCAN+rVV10, with Bader's analysis of the density", "program": "our DFT code", "known_error": "In our tests on over 100 crystals, our DFT code's and VASP's mean charges of an element differed by 0.01 e in the median, and by about 0.3 e at most, in perchlorates, where our DFT code's match a calculation with all the electrons."}, "notes": ["Sites are numbered by element in the order of the structure's list, and are given only where an element's atoms differ by 0.05 e or more.", "A Bader charge is not an oxidation state: in a salt it's usually smaller, and in an alloy it also counts how the atoms share the space.", "Our own script averages the atoms' charges, and gives any maximum of the density on a bond between two like atoms of a non-metal or metalloid to those atoms.", "The remaining notes are on the crystal's structure and ground state.", "The gap in r²SCAN+rVV10 is typically 20 to 30% too narrow, by our tests."], "values": {"mean_charges_e": {"Ba": 1.5, "Se": -0.46, "S": -0.42}, "charges_of_unlike_sites_e": {"S1": -0.56, "S2": -0.3, "S3": -0.18, "S4": -0.65, "S5": -0.2, "S6": -0.66}, "mean_basin_volumes_Å3": {"Ba": 26.7, "Se": 35.4, "S": 26.4}}, "structure": {"cell": {"a": 6.223, "b": 8.821, "c": 9.433, "alpha": 76.45, "beta": 87.3, "gamma": 80.09}, "sites": [["Ba", "2i", 0.2417, 0.2675, 0.0416], ["Ba", "2i", 0.2467, 0.7614, 0.5651], ["Se", "2i", 0.3657, 0.8537, 0.1842], ["S", "2i", 0.0192, 0.5, 0.2444], ["S", "2i", 0.1949, 0.8667, 0.9771], ["S", "2i", 0.2428, 0.2635, 0.5337], ["S", "2i", 0.2654, 0.1131, 0.3908], ["S", "2i", 0.2657, 0.4841, 0.3862], ["S", "2i", 0.2954, 0.6598, 0.905]], "relaxed_in": "r²SCAN+rVV10", "starting_structure": "a calculated one from the Alexandria database"}, "ground_state": {"method": "r²SCAN+rVV10", "program": "our DFT code", "energy_above_hull_meV_per_atom": 109, "magnetic_order": "none"}, "run_times": {"this_property": ["Our DFT code, r²SCAN+rVV10 single point with Bader charges (18 atoms, 90 k-points): 25 s on 16 vCPUs (AMD EPYC)."]}}